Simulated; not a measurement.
{"film": "amorphous In–Ga–Zn oxide (In:Ga:Zn = 3:2:1)", "defect": "an added water molecule", "series": "Water molecules in amorphous In–Ga–Zn oxide (In:Ga:Zn = 3:2:1), from site to site", "method": "Plane-wave PAW DFT in our DFT code, at the one k-point (¼, ¼, ¼) and at the film's own fixed lattice. r²SCAN found the structures, with the middle of a smooth cutoff at 330 eV in the searches and then at 540 eV. HSE06, DD-PBE0 and HISS are single points at those structures, at 510 eV. DD-PBE0 has 1/ε∞ = 0.267 of exact exchange, by the film's calculated ε∞, and HISS is a double range-separated hybrid. An even number of electrons was relaxed without spin, and then tested for a lower magnetic state in r²SCAN, but not in the hybrids. \"HSE06, relaxed\" is no single point, but has each structure converged again in HSE06. At each charge DFT relaxed starting structures about the site. Where a first round of those gave a form of the wanted sort, with an even number of electrons, a learned potential proposed more. The lowest form of that sort was taken, which needn't be the lowest in the cell. Where hops were searched, it then settled, step by step, into any lower minimum that it reaches with its charge kept, either over less than 0.2 eV or, if that minimum is no hop away, by a way no higher than its lowest hop. The film wasn't annealed about it. Only the neutral molecule was searched, whole or split into two hydroxyls. For those, each H in turn was also tried on every O within 6 Å of the chosen one, so they needn't be neighbours. The first starts lay within about 3.5 Å of the chosen O, and were followed wherever they relaxed to. No dispersion correction was added, which would lower a molecule's energy in the film. Its turning and rattling are treated as harmonic vibrations, which is crude in a wide void. A formation energy counts from the free molecule at rest. The edges are from a 2×2×2 mesh through Γ. Electrons that spread over more than a quarter of the atoms are the band's, and give no value. Atoms' charges and spins, lengths and harmonic wavenumbers are r²SCAN's, the last with all but the defect's own atoms held. A free energy adds the ideal gases, those atoms' modes and an O₂'s spin states, less the chosen O's three modes for each O of the film that those atoms include or replace, and no other change in the film's vibrations or edges. To see whether the glass itself had relaxed, each of r²SCAN's forms was undone and relaxed, which can miss a gain. A form one hop away wasn't, and may include one. It's the end of a hop that was recorded, and others may end lower. In, Ga and Zn count as bonded to O, F or N within 2.65, 2.35 and 2.5 Å, and to Cl within 0.35 more. Two anions are bonded within 2.1 Å, or 2.3 with Cl. A metal's count of O leaves out an added O₂. Its bond to O is broken or made if it passes that length by 0.15 Å on both sides. Coordinates are in Å from the middle of the defect's anions, or from the O that has most of a lone hole, as are a form's distances to the chosen site and to other forms. The film's change leaves out any atom that is added or taken out, with its bonds.", "film's_making": "The film is modelled by 8 cubic, periodic and stoichiometric cells of 174 atoms, with no surface and no hydrogen of their own. A learned potential cooled each from a melt, at 10 K/ps from 1,900 to 700 K, at no pressure. r²SCAN relaxed the cells to zero pressure, though a cube keeps a shear stress of about 1 GPa, and aged them: it put a vacancy (neutral, and +2) or a proton at each O, or a hydride beside each metal atom, relaxed, undid that and relaxed again, and kept any form that was over 0.04 eV lower with no O–O or metal–metal bond. A wider search can still find lower ones. A sputtered or ALD film isn't made so, and its structure may differ.", "known_errors": "At 30 sites of ten such defects in three compositions, r²SCAN's search was repeated with up to twice the starts and other random shakes. Of their 55 forms, 51 kept their energy within 0.05 eV. The other four differed by 0.3 to 0.5 eV (20 to 35% of r²SCAN's mean gap), two each way, so a search can miss a lower form. In cells four times as large, relaxed again in r²SCAN at the lower cutoff and with no new search, 55 formation energies moved by 0.13 eV, and 39 levels by 0.12 (root mean squares; both about 9% of that gap). Those of charged added O, of two holes and of two trapped electrons moved by up to 0.5. At the same structures, 16 r²SCAN levels differed in VASP by 0.04 eV, and 47 formation energies by 0.08 (root mean squares; 3 and 6% of that gap).", "lab_check": "No energy or level of this defect in an amorphous film was compared with a measurement, so those and their trends with composition are unchecked. In crystals, the enthalpies of making Zn(OH)₂, GaOOH and In(OH)₃ from their metals' oxides and water vapour were compared with measured ones, at 298 K and with r²SCAN's harmonic modes. HSE06's were 20% off (0.14 eV for each H₂O; a root mean square), within our bar of 0.2 eV, DD-PBE0's 19%, HISS's 18% and r²SCAN's 6%. HSE06's changes between metals were off by 97% of the measured changes (0.2 eV), which misses our bar of 50%, mostly as it binds GaOOH's water too weakly. The other hybrids' were about as far off, and r²SCAN's by 25%.", "cell": {"atoms": "In36 Ga24 Zn12 O102", "side_Å": 12.98, "film's_density_g/cm³": 6.15}, "site": "cell 5, site 151, an O that was chosen beside its cell's widest void", "cell's_gap_eV": {"r²SCAN": 1.36, "HSE06": 2.47, "DD-PBE0": 3.33, "HISS": 3.4, "HSE06, relaxed": 2.52}, "charges": [{"charge": "0", "starting_structures": "179", "it_is": "two hydroxyls", "its_anions": [{"atom": "O", "its_metals_(and_how_many_O_each_has)": "Zn at 2.08 Å (5 O), In at 2.13 Å (5 O), In at 2.25 Å (6 O)", "Bader_charge_e": -1.31}, {"atom": "O", "its_metals_(and_how_many_O_each_has)": "In at 2.13 Å (6 O), In at 2.46 Å (7 O)", "Bader_charge_e": -1.25}], "hydrogen": [{"nearest_O_Å": 0.966, "next_O_Å": 2.42, "between_those_O_Å": 3.03, "nearest_O's_metals": "In at 2.13 Å (6 O), In at 2.46 Å (7 O)", "other_H_Å": 2.048, "Bader_charge_e": 0.57}, {"nearest_O_Å": 1.024, "next_O_Å": 1.53, "between_those_O_Å": 2.55, "nearest_O's_metals": "Zn at 2.08 Å (5 O), In at 2.13 Å (5 O), In at 2.25 Å (6 O)", "other_H_Å": 2.048, "Bader_charge_e": 0.64}], "from_the_chosen_site_Å": 3.83, "film's_change": {"furthest_move": "O by 0.75 Å", "move_over_0.5_Å": "1 O", "bonds_made": "1 Zn–O"}, "atoms_within_3.5_Å_xyz": "H 0.03 0.22 -0.17; O 0.16 0.65 -1.08; O -0.16 -0.65 1.08; H -0.52 -1.50 0.81; Zn -1.77 0.39 -1.82; In -1.81 0.39 1.93; In 1.11 -1.04 -2.22; O -2.59 0.72 -0.02; O 0.67 -2.66 -0.96; In 2.87 0.39 0.60; O -0.55 2.37 1.75; In 0.61 2.72 -1.17; O 2.39 -1.50 1.29; O -1.04 -1.40 -2.62; O 2.90 -0.11 -1.43; O 1.98 0.92 2.41; Ga 1.54 -3.01 0.61; O 2.28 2.59 0.12; In 1.17 -1.00 3.13", "its_own_atoms'_wavenumbers_cm⁻¹": [3750, 2591, 1228, 1146, 818, 595, 473, 463, 391, 347, 251, 193], "formation_energy_eV": {"r²SCAN": -0.63, "HSE06": -0.26, "DD-PBE0": -0.29, "HISS": -0.33, "HSE06, relaxed": -0.27}, "to_add_for_a_free_energy_eV": {"against": "0.01 bar of H₂O", "100 °C": 0.84}, "lowest_form_of_the_other_sort": {"it_is": "a whole molecule", "its_anions": [{"atom": "O", "its_metals_(and_how_many_O_each_has)": "In at 2.14 Å (6 O)", "Bader_charge_e": -1.29}], "hydrogen": [{"nearest_O_Å": 1.023, "next_O_Å": 1.48, "between_those_O_Å": 2.49, "nearest_O's_metals": "In at 2.14 Å (6 O)", "other_H_Å": 1.58, "Bader_charge_e": 0.63}, {"nearest_O_Å": 1.002, "next_O_Å": 1.53, "between_those_O_Å": 2.52, "nearest_O's_metals": "In at 2.14 Å (6 O)", "other_H_Å": 1.58, "Bader_charge_e": 0.62}], "from_the_chosen_site_Å": 2.87, "film's_change": {"furthest_move": "O by 0.60 Å", "move_over_0.5_Å": "1 O", "bonds_broken": "1 In–O and 1 Ga–O", "bonds_made": "1 Ga–O"}, "atoms_within_3.5_Å_xyz": "O 0.00 0.00 0.00; H 0.91 -0.28 0.31; H 0.21 0.68 -0.73; In -1.38 0.98 1.31; O 0.56 1.41 -1.98; O 2.35 -0.69 0.61; O -2.18 1.44 -0.60; Zn -1.34 1.04 -2.43; O 1.23 -2.11 -1.69; O -0.10 0.59 2.95; O -2.03 -1.10 1.98; Ga 1.98 -2.40 -0.04; In 1.55 -0.34 -2.81; O -0.09 2.99 1.23; In 1.78 -0.35 2.71; O -2.21 -1.99 -1.36; Ga -0.56 -2.48 -2.12; O 0.79 -2.99 1.20; O -0.56 -0.79 -3.22; O 2.51 1.57 1.85", "its_own_atoms'_wavenumbers_cm⁻¹": [2933, 2555, 1695, 1109, 1056, 879, 472, 327, 197], "formation_energy_eV": {"r²SCAN": -0.62, "HSE06": -0.28, "DD-PBE0": -0.3, "HISS": -0.35, "HSE06, relaxed": -0.29}, "to_add_for_a_free_energy_eV": {"against": "0.01 bar of H₂O", "100 °C": 0.85}}}], "two_hydroxyls_over_the_whole_molecule_eV": {"r²SCAN": -0.01, "HSE06": 0.02, "DD-PBE0": 0.01, "HISS": 0.02, "HSE06, relaxed": 0.01}, "note_on_the_runs": "A run of rough relaxations has up to four, with the time of all and the steps of the longest.", "run_times": ["rough r²SCAN relaxations of a search, in our DFT code, 49 runs (174 to 177 atoms): 57 to 2,411 s each on 4 vCPUs (AMD EPYC, Intel Xeon).", "relaxations with a learned potential, and not DFT (177 atoms): 8 s on one shared H100.", "r²SCAN relaxation and single point, in our DFT code, 4 runs (174 to 177 atoms): 168 to 378 s each on 8 vCPUs (AMD EPYC, Intel Xeon).", "single points in HSE06, DD-PBE0, HISS, with the search for lower states, in our DFT code, 3 runs (174 to 177 atoms): 41 to 64 s each on one H100.", "HSE06 relaxation and single point, in our DFT code, 3 runs (174 to 177 atoms): 25 to 35 s each on one H100.", "r²SCAN force constants by finite differences, in our DFT code, 3 runs (174 to 177 atoms): 424 to 3,011 s each on 8 vCPUs (AMD EPYC, Intel Xeon).", "the molecule H₂O in each method, with its modes, in our DFT code (3 atoms): 161 s on 8 vCPUs (AMD EPYC).", "single points in r²SCAN, HSE06, DD-PBE0, HISS, with the search for lower states, in our DFT code (174 atoms): 139 s on one H100.", "single points in HSE06, with the search for lower states, in our DFT code (174 atoms): 41 s on one H100."]}